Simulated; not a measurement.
{"formula": "SrCoB", "space_group": "P4/nmm", "property": "orbital make-up of the electronic states", "method": {"name": "r²SCAN+rVV10, with Löwdin's projections of the states", "program": "our DFT code", "known_error": "In our tests on 61 crystals, our DFT code and VASP agreed within 0.05 eV on a centre and 1 point on a share nine times in ten, but another choice of orbitals often changes a share by 10 to 60% of itself, and typically moves a centre by 0.1 eV, or by 0.3 for an early metal's d and 0.7 for a metal's p."}, "notes": ["Our DFT code projects the states on free atoms' orbitals, made orthogonal by Löwdin's method, and our own script averages over energy, so counts and shares are approximate.", "A shell's centre is the mean energy of the middle 80% of its filled states, over all its element's atoms, and its marks are the means around their 10% and 90% points. Its count includes its share of the bonds, so a formally empty shell has one too.", "Energies are from the Fermi level, and states are counted down to −12 eV, or −17 for B 2p. A shell may have gaps between its marks, so its centre is a mean and needn't be a level. Weight in a distant band can pull a mark far out, and the centre too.", "Densities of states are of both spins, and are converged to about 5%, except beside narrow peaks and in dips. Those at the Fermi level are averaged over about 0.1 eV, so beside a steep edge they take in its tail.", "The rest of the states lies in shells that aren't named, such as most elements' outer s, or in no orbital, as between the atoms. Most metals' empty p shells aren't projected on, so their neighbours' counts and shares take in part of that weight.", "The empty d shell of Sr is projected on for the shares, and not for the counts.", "The d shell of Sr is wide enough to take in part of the neighbours' states, so its weight at the Fermi level can be too high.", "The remaining notes are on the crystal's structure and ground state.", "r²SCAN puts the magnetic metals Cr, Fe and Co too low in energy beside many of their compounds, so one that has been made can seem unstable, most of all where that element is among its competing phases."], "values": {"filled_shells": {"Co 3d": {"electrons_per_atom": 7.9, "centre_eV": -2.32, "lower_mark_eV": -4.5, "upper_mark_eV": -0.8}, "B 2p": {"electrons_per_atom": 2.8, "centre_eV": -3.28, "lower_mark_eV": -5.2, "upper_mark_eV": -1.2}}, "states_at_the_fermi_level_per_eV_per_atom": 0.22, "mean_states_per_eV_per_atom_in_ranges_from_the_fermi_level": {"−1.5 to 0 eV": 0.85, "−0.3 to 0 eV": 0.33, "0 to 0.3 eV": 0.4, "0 to 1.5 eV": 0.55}, "shares_at_the_fermi_level_percent": {"Sr 4d": 42, "Co 3d": 31, "B 2p": 14, "the rest": 13}, "states_at_the_fermi_level_per_eV_per_atom_of_its_element": {"Sr 4d": 0.28, "Co 3d": 0.21, "B 2p": 0.097}}, "structure": {"origin_choice": 2, "cell": {"a": 3.618, "c": 8.784}, "sites": [["Sr", "2c", 0.25, 0.25, 0.2866], ["Co", "2a", 0.75, 0.25, 0], ["B", "2c", 0.25, 0.25, 0.9104]], "relaxed_in": "r²SCAN+rVV10", "starting_structure": "a calculated one, made by putting other elements into a structure from the Materials Project or the Crystallography Open Database and relaxing it with the learned potential PET-OMat"}, "ground_state": {"method": "r²SCAN+rVV10", "program": "our DFT code", "energy_above_hull_meV_per_atom": 14, "magnetic_order": "none"}, "notes_on_the_results": {"notes": ["Within 1.5 eV of the Fermi level the density of states, per eV and atom and averaged over about 0.1 eV, is highest (1.26) at −1.45 eV. It stays above half of that from −1.88 to −0.43 eV, which reaches beyond those 1.5 eV. Within 1.5 eV of the Fermi level it is lowest (0.18) at +0.05 eV."]}, "run_times": {"this_property": ["Our DFT code, r²SCAN+rVV10 single point with density of states, 2 runs (6 atoms, 400 k-points, 2,592-point k-mesh for the density of states): 11 to 15 s each on 16 vCPUs.", "Of these, the runs added for the analysis of the shells (methods run: r²SCAN+rVV10) used 2.9 vCPU-minutes.", "Of these, the runs added for the analysis of the Fermi level (methods run: r²SCAN+rVV10) used 4.0 vCPU-minutes.", "A calculation may also rest on runs that weren't added for it."]}}